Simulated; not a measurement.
{"formula": "CuIrSiS4", "space_group": "Imma", "property": "Seebeck coefficient against doping and temperature", "of": {"carriers": "holes"}, "method": {"name": "Boltzmann equation at a constant relaxation time, on HSE06's bands with spin–orbit coupling, as our own script fitted them to its levels and r²SCAN's", "program": "The DFT code and BoltzTraP2 26.3.1", "known_error": "In our only tests with gaps over 1 eV in r²SCAN, on three oxides and TiCoSb, whose gaps reach 2.2 eV, it fell short of all 14 measured coefficients, typically by a third."}, "notes": ["BoltzTraP2 interpolated the bands from 217 k-points that symmetry leaves distinct, and misses further points near the edges by about 2 meV.", "Each mass is that of one parabolic band with as many holes and the same conductivity or Seebeck coefficient.", "The values without an axis are for grains of all orientations side by side.", "While one sign of carrier conducts, the coefficient depends on how the relaxation time changes with energy, and not on its length. The second set of values has scattering in proportion to the density of states, which in doped crystals missed measurements by more, nearly always falling short, and sometimes had the wrong sign.", "Doping only moves the Fermi level in the static crystal's bands, which is crude at 10²¹ per cm³. Phonon drag and polarons are left out, and whether the crystal can be so doped or so heated isn't calculated.", "The remaining notes are on the crystal's structure and ground state.", "r²SCAN puts Cu's and Ag's filled d levels too high, so such a compound's gap is typically 0.6 to 1.1 eV too narrow, and can close."], "caution": "Some of these results are doubtful; see the notes after them.", "structure": {"cell": {"a": 6.84, "b": 7.052, "c": 9.648}, "sites": [["Cu", "4e", 0, 0.25, 0.6207], ["Si", "4c", 0.25, 0.25, 0.25], ["Ir", "4a", 0, 0, 0], ["S", "8h", 0, -0.02, 0.7559], ["S", "8i", 0.2284, 0.25, 0.0139]], "relaxed_in": "r²SCAN", "starting_structure": "a guess, made by putting other elements into a known structure and scaling its cell"}, "values": {"net_doping_per_cm3": [1e+18, 1e+19, 1e+20, 1e+21], "seebeck_coefficient_microvolt_per_K": {"300 K": [670, 473, 283, 117], "600 K": [766, 568, 371, 182], "900 K": [807, 609, 411, 215]}, "seebeck_coefficient_with_scattering_by_density_of_states_microvolt_per_K": {"300 K": [551, 355, 174, 67], "600 K": [689, 491, 297, 132], "900 K": [756, 558, 362, 178]}, "seebeck_coefficient_by_axis_microvolt_per_K": {"a": {"300 K": [642, 445, 259, 108], "600 K": [752, 554, 358, 173], "900 K": [798, 600, 402, 208]}, "b": {"300 K": [713, 515, 317, 127], "600 K": [778, 580, 381, 185], "900 K": [810, 611, 413, 214]}, "c": {"300 K": [638, 441, 253, 105], "600 K": [755, 557, 361, 182], "900 K": [811, 612, 415, 224]}}, "conductivity_over_relaxation_time_1e18_per_ohm_m_s": {"300 K": [0.021, 0.21, 2.0, 17], "600 K": [0.016, 0.16, 1.6, 14], "900 K": [0.013, 0.13, 1.3, 12]}, "conductivity_over_relaxation_time_by_axis_1e18_per_ohm_m_s": {"a": {"300 K": [0.019, 0.18, 1.7, 12], "600 K": [0.012, 0.12, 1.2, 10], "900 K": [0.0093, 0.093, 0.92, 8.4]}, "b": {"300 K": [0.026, 0.26, 2.7, 26], "600 K": [0.024, 0.24, 2.4, 22], "900 K": [0.02, 0.2, 2.0, 19]}, "c": {"300 K": [0.019, 0.18, 1.7, 11], "600 K": [0.012, 0.12, 1.1, 9.8], "900 K": [0.0094, 0.094, 0.93, 8.7]}}, "fermi_level_below_the_valence_band_top_eV": {"300 K": [-0.13, -0.07, 0.0, 0.08], "600 K": [-0.33, -0.21, -0.09, 0.05], "900 K": [-0.55, -0.37, -0.19, 0.0]}, "conductivity_mass_in_electron_masses": {"300 K": [1.3, 1.3, 1.4, 1.7], "600 K": [1.8, 1.8, 1.8, 2.0], "900 K": [2.2, 2.2, 2.2, 2.3]}, "seebeck_mass_in_electron_masses": {"300 K": [3.9, 3.9, 4.1, 4.4], "600 K": [4.1, 4.1, 4.1, 4.1], "900 K": [3.8, 3.8, 3.8, 3.7]}, "highest_power_factor_over_relaxation_time_1e10_W_per_m_K2_s": {"300 K": 25, "600 K": 46, "900 K": 56}, "doping_at_that_power_factor_per_cm3": {"300 K": 6e+20, "600 K": 1e+21, "900 K": 1e+21}, "seebeck_coefficient_at_that_power_factor_microvolt_per_K": {"300 K": 153, "600 K": 182, "900 K": 215}, "gap_of_these_bands_eV": 2.05}, "ground_state": {"method": "r²SCAN", "program": "dft", "energy_above_hull_meV_per_atom": 0, "magnetic_order": "none"}, "notes_on_the_results": {"notes": ["The bands are r²SCAN's, corrected by a fit to HSE06's own levels at 36 k-points. Near the edges the fit misses a point that is left out of it by about 6 meV, on average.", "The bands have a gap of 2.05 eV, against a gap of 1.41 eV in r²SCAN with spin–orbit coupling.", "Within 0.3 eV of their top, the valence bands have maxima at Γ (one valley), at a point near k = (0.01, 0, 0.29) (2 valleys, 0.03 eV lower), at the zone-boundary point k = (0.5, 0.5, 0.5) (one valley, 0.14 eV lower), at Γ (one valley, 0.22 eV lower) and further off at other points. Here k is in the reciprocal axes of the conventional cell. Valleys with a barrier of under 15 meV between them count as one.", "The highest power factor is sought among the dopings of 10¹⁷ to 10²¹ per cm³ that give the coefficient the carriers' own sign, and leave the Fermi level within 0.5 eV of the gap. At 600 and 900 K it is still rising at one of those limits."]}, "run_times": {"this_property": ["r²SCAN+SOC single point with band energies, 7 runs (14 atoms, 48 k-points): from 9 s (bands at 6 k-points) to 36 s (bands at 72 k-points) on 16 vCPUs (Intel Xeon), summing to 2.7 min.", "Gaussian-process model of a hybrid's correction to the bands, 3 runs: 2 to 3 s each on 4 vCPUs, summing to 7 s.", "HSE06+SOC single point with band energies, 2 runs (14 atoms, 16 k-points, light settings): 1.9 min (bands at 12 k-points) and 2.4 min (bands at 18 k-points) on 16 vCPUs (Intel Xeon).", "BoltzTraP2, band interpolation and Boltzmann transport (14 atoms, 10 bands, 217 irreducible k-points): 8 s on 4 vCPUs (Intel Xeon).", "BoltzTraP2, band interpolation and search for valleys (14 atoms, 10 bands, 217 irreducible k-points): 5 s on 4 vCPUs (Intel Xeon).", "Together these used 1.9 vCPU-hours."]}}